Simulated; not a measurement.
{"material": "amorphous SiO₂/largely crystalline HfO₂ with an oxide layer of 75% Dy and 25% Cs", "family": "dipole layers between amorphous silica and largely crystalline hafnia", "design": {"dopant": "Dy", "codopant": "Cs", "share": 25}, "added_cations_1e14_per_cm2": {"Cs": 1.81, "Dy": 5.44}, "method": "Learned potentials made this structure. NEP89 quenched the two films, and PET-MAD relaxed them, and then, with every mass set to 25 u, melted the middle of the stack at 5000 K, held it at 3200 K for 4.5 ps, cooled it to 1400 K in 9 ps and then to 100 K, and relaxed it. r²SCAN in our DFT code at 500 eV (PAW, Γ point, dipole correction) then relaxed it for up to 12 steps, towards 0.12 eV/Å. Atoms tagged 0 stayed where the potentials put them, and those tagged 2 moved as one body. The undoped stacks' and crystalline oxides' values were calculated beforehand in our DFT code, with the same PAW files. A threshold shift is the vacuum step of a blank, which is the same stack with a layer of HfO₂, less this stack's. The learned potential is poor for open 4f shells, so it melted Y in place of Dy, and only the DFT relaxation tells the two apart. There Dy is trivalent, with its 4f electrons held in the core, so their levels are left out of the gap.", "check_against_measurements": "This method missed its check: for six elements, differences between mean shifts were 0.32 V off, where 0.25 was allowed and predicting no change gives 0.44. That supports a large change's direction, and not its size. The other quantities are unchecked. No measured shift was compared for Cs. Measured with Dy alone, in other stacks: about −0.25 V from a 1 nm cap, of which an unknown share reached the interface (Van Elshocht et al., Journal of Vacuum Science and Technology B 27, 209, 2009).", "limits": "There is no silicon channel, gate metal or fixed charge, and the layer was put at the interface by hand. The potentials have no explicit long-range electrostatics. PET-MAD's energies favour large dipoles more than r²SCAN's do, so it probably exaggerates differences between layers. The slab's free faces can set its gap. The melt's height is fixed by an assumed volume for each oxide, which the added thickness mostly repeats.", "note": "This is one small glass. Its step scatters from glass to glass by 0.6 to 1.2 V, depending on the layer, so only the mean of many is a prediction. A state's shares are as our DFT code divides it among the atoms, and another division would give other shares.", "caution": "Some of these results are doubtful; see the notes after them.", "zero_of_the_shifts": "The blank only adds HfO₂ to HfO₂, which should shift nothing, yet its vacuum step lies 0.26 ± 0.05 V from that of the stack with no layer, for an unknown cause. So the zero of these shifts is unsure by about that much, and those from the blank were mostly more negative than the measured ones.", "threshold_shift_of_all_cells_V": {"mean": -0.76, "standard_error": 0.079, "cells": 125, "mean_from_the_stack_with_no_layer": -0.489}, "r2SCAN": {"vacuum_step_hafnia_less_silica_eV": -0.641, "slab_gap_eV": 4.094, "highest_filled_state_shares": {"O": 0.95, "Si": 0.03, "Hf": 0.0, "Dy": 0.02, "Cs": 0.0}, "lowest_empty_state_shares": {"O": 0.54, "Si": 0.03, "Hf": 0.07, "Dy": 0.25, "Cs": 0.1}, "threshold_shift_V": -1.15, "largest_force_left_eV_per_angstrom": 0.484, "dopants": {"Cs": {"effective_coordination_number": 6.9, "oxygen_bond_angstrom": 3.189, "share_of_its_oxygens_on_Si": 0.6, "share_of_its_oxygens_on_Hf": 0.47}, "Dy": {"effective_coordination_number": 4.95, "oxygen_bond_angstrom": 2.23, "share_of_its_oxygens_on_Si": 0.45, "share_of_its_oxygens_on_Hf": 0.5}}, "Si_O_Si_bridges": 43, "oxygens_on_one_Si": 10, "O_O_bonds": 0}, "structure_from_the_learned_potentials": {"cell_angstrom": [10.5, 10.5, 29.0], "elements": "O O Si O Si O Si O O O O Si O Si O O Si O O O O O O Si O O O O Si O O O Si Si Si O O Si O O Si O Si O O Si Si O O Si O Si Si O Si Si O O O O O O O O O O O Si O O Si Si Hf O O Hf O Hf Hf O O O O O O Hf O Hf O O O O O Hf Hf O Hf Hf O O Hf Hf O O Hf Hf Hf O O Hf O Hf O O O O O O Hf Hf O O O Hf O Hf O O O O O O O O O O O O Hf O O O Hf Hf Dy O O O Cs Dy O Dy O O O Cs Dy Dy Dy O O O", "tags": "111000110001001010101111110011110111101001001100010100001011100110110101222222112212222211212222122111211211212111222212121211211121111121121121111111111111111111", "positions_angstrom": [[10.358, 5.106, 9.558], [3.463, 6.265, 9.572], [2.792, 9.18, 12.74], [10.055, 2.446, 8.845], [4.059, 4.326, 5.895], [10.076, 6.903, 7.687], [3.852, 6.603, 13.683], [6.888, 0.573, 11.571], [9.13, 8.247, 5.808], [6.52, 6.773, 7.65], [8.006, 0.011, 5.74], [3.02, 7.866, 9.885], [5.602, 4.932, 5.829], [1.937, 6.441, 5.587], [1.394, 7.6, 9.613], [5.473, 0.71, 6.478], [5.854, 6.649, 11.144], [7.048, 4.171, 7.882], [7.012, 7.325, 12.045], [9.766, 10.467, 7.593], [9.031, 0.462, 10.084], [5.584, 7.749, 9.905], [3.458, 9.26, 9.123], [3.586, 0.428, 9.157], [4.716, 3.95, 9.443], [1.596, 9.437, 16.214], [3.003, 5.303, 5.049], [2.064, 6.485, 7.212], [8.506, 0.302, 11.607], [6.86, 2.759, 10.145], [2.058, 3.861, 9.4], [2.943, 8.15, 11.466], [3.913, 1.186, 6.322], [8.404, 7.818, 11.309], [6.333, 4.094, 9.401], [2.716, 1.012, 10.405], [3.531, 8.243, 13.883], [9.46, 9.825, 6.103], [6.549, 5.371, 10.403], [7.665, 1.368, 7.935], [1.809, 9.397, 5.845], [8.105, 7.919, 9.685], [6.841, 5.403, 6.827], [6.835, 9.361, 7.854], [8.729, 9.242, 11.997], [0.387, 3.612, 9.636], [6.793, 7.977, 8.709], [0.389, 10.054, 5.319], [3.007, 0.001, 5.612], [3.345, 1.39, 11.895], [3.948, 2.685, 5.603], [3.364, 4.696, 8.946], [1.074, 7.456, 8.048], [0.328, 6.162, 5.282], [9.141, 1.09, 8.609], [9.542, 6.713, 6.16], [2.33, 5.935, 13.561], [3.537, 4.511, 7.376], [5.155, 0.745, 9.515], [2.401, 2.186, 12.872], [1.322, 9.607, 13.127], [3.166, 1.264, 7.767], [1.465, 8.93, 7.408], [0.353, 3.371, 11.247], [3.779, 10.444, 12.544], [2.218, 7.992, 5.083], [9.22, 1.127, 12.753], [5.932, 1.549, 10.715], [8.254, 5.712, 6.047], [4.781, 2.141, 11.699], [6.946, 0.243, 6.984], [0.971, 5.802, 14.664], [9.98, 8.687, 23.513], [2.977, 2.19, 21.945], [8.226, 4.594, 23.94], [8.229, 0.78, 22.425], [9.975, 2.192, 21.942], [4.728, 0.78, 22.428], [4.79, 5.03, 18.697], [8.225, 6.26, 20.28], [2.977, 7.438, 21.928], [1.229, 9.832, 23.945], [3.117, 6.489, 18.122], [8.232, 9.836, 23.946], [9.979, 4.91, 22.126], [6.479, 8.689, 23.517], [6.477, 10.165, 22.136], [1.23, 6.026, 22.408], [6.43, 3.847, 18.261], [8.179, 1.01, 20.212], [4.725, 9.835, 23.951], [1.361, 6.238, 20.134], [9.984, 7.438, 21.926], [2.979, 3.443, 23.526], [6.478, 3.446, 23.521], [8.226, 2.15, 23.897], [2.908, 2.48, 19.756], [9.977, 3.444, 23.524], [9.98, 10.164, 22.13], [8.462, 10.495, 16.371], [4.767, 10.274, 18.606], [8.168, 4.995, 18.673], [4.73, 2.148, 23.902], [6.538, 9.108, 18.296], [6.515, 7.707, 19.824], [1.229, 0.779, 22.424], [9.956, 2.416, 19.798], [3.165, 9.032, 18.3], [1.228, 7.39, 23.884], [10.027, 7.622, 19.772], [1.229, 4.588, 23.942], [1.399, 5.218, 18.228], [6.507, 6.318, 18.298], [4.787, 8.809, 20.113], [6.479, 4.911, 22.12], [8.231, 7.396, 23.879], [6.474, 2.191, 21.941], [2.98, 4.908, 22.128], [2.993, 7.706, 19.85], [8.229, 6.029, 22.406], [4.706, 6.296, 12.283], [4.73, 4.592, 23.942], [9.965, 6.107, 18.332], [2.978, 8.687, 23.516], [1.197, 1.178, 20.269], [8.282, 10.131, 18.604], [1.224, 2.145, 23.898], [4.714, 6.274, 20.272], [9.87, 8.936, 18.21], [4.715, 3.567, 20.101], [6.48, 7.441, 21.927], [4.732, 10.019, 16.43], [8.232, 3.572, 20.106], [3.118, 3.95, 18.185], [0.24, 7.232, 14.745], [9.419, 3.576, 17.776], [4.732, 7.395, 23.879], [3.114, 1.16, 18.304], [6.454, 2.403, 19.792], [2.978, 10.163, 22.132], [1.071, 3.608, 19.509], [4.819, 1.049, 20.258], [4.729, 6.027, 22.407], [9.24, 2.011, 16.457], [0.053, 9.435, 14.834], [4.509, 6.319, 15.1], [1.243, 8.752, 20.004], [0.158, 4.704, 13.76], [7.632, 5.615, 14.577], [3.423, 8.248, 16.262], [9.889, 1.092, 18.252], [6.496, 0.651, 15.899], [6.466, 1.134, 18.113], [8.272, 8.758, 20.128], [0.201, 1.608, 15.264], [3.312, 2.621, 15.616], [1.267, 10.218, 18.339], [0.303, 2.487, 13.204], [0.649, 5.639, 11.509], [9.528, 6.82, 11.78], [7.568, 2.454, 15.525], [1.395, 5.256, 16.143]]}, "structure_after_r2SCAN": {"cell_angstrom": [10.5, 10.5, 29.0], "elements": "O O Si O Si O Si O O O O Si O Si O O Si O O O O O O Si O O O O Si O O O Si Si Si O O Si O O Si O Si O O Si Si O O Si O Si Si O Si Si O O O O O O O O O O O Si O O Si Si Hf O O Hf O Hf Hf O O O O O O Hf O Hf O O O O O Hf Hf O Hf Hf O O Hf Hf O O Hf Hf Hf O O Hf O Hf O O O O O O Hf Hf O O O Hf O Hf O O O O O O O O O O O O Hf O O O Hf Hf Dy O O O Cs Dy O Dy O O O Cs Dy Dy Dy O O O", "tags": "111000110001001010101111110011110111101001001100010100001011100110110101222222112212222211212222122111211211212111222212121211211121111121121121111111111111111111", "positions_angstrom": [[10.621, 5.142, 9.473], [3.448, 6.183, 9.531], [2.998, 9.026, 12.705], [10.055, 2.446, 8.845], [4.059, 4.326, 5.895], [10.076, 6.903, 7.687], [4.274, 6.504, 13.478], [6.845, 0.447, 11.463], [9.13, 8.247, 5.808], [6.52, 6.773, 7.65], [8.006, 0.011, 5.74], [3.098, 7.804, 9.791], [5.602, 4.932, 5.829], [1.937, 6.441, 5.587], [1.449, 7.626, 9.599], [5.473, 0.71, 6.478], [6.04, 6.553, 11.037], [7.048, 4.171, 7.882], [7.164, 7.207, 11.99], [9.766, 10.467, 7.593], [9.071, 0.533, 10.131], [5.64, 7.689, 9.89], [3.574, 9.139, 8.934], [3.619, 0.3, 9.055], [4.766, 3.929, 9.444], [2.973, 9.379, 15.896], [3.003, 5.303, 5.049], [2.064, 6.485, 7.212], [8.456, 0.233, 11.6], [6.868, 2.679, 10.125], [2.136, 3.694, 9.469], [3.152, 8.137, 11.345], [3.913, 1.186, 6.322], [8.525, 7.749, 11.236], [6.378, 4.028, 9.378], [2.712, 0.766, 10.302], [4.078, 8.157, 13.622], [9.46, 9.825, 6.103], [6.758, 5.313, 10.286], [7.665, 1.368, 7.935], [1.809, 9.397, 5.845], [8.151, 7.901, 9.632], [6.841, 5.403, 6.827], [6.835, 9.361, 7.854], [8.768, 9.189, 11.906], [0.426, 3.589, 9.636], [6.793, 7.977, 8.709], [0.389, 10.054, 5.319], [3.007, 0.001, 5.612], [3.283, 1.312, 11.747], [3.948, 2.685, 5.603], [3.38, 4.61, 8.959], [1.074, 7.456, 8.048], [0.328, 6.162, 5.282], [9.141, 1.09, 8.609], [9.542, 6.713, 6.16], [2.746, 5.911, 13.435], [3.537, 4.511, 7.376], [5.177, 0.669, 9.398], [2.309, 2.261, 12.501], [1.522, 9.082, 13.228], [3.166, 1.264, 7.767], [1.465, 8.93, 7.408], [0.166, 3.423, 11.236], [3.708, 10.461, 12.572], [2.218, 7.992, 5.083], [8.967, 0.977, 12.947], [5.914, 1.456, 10.62], [8.254, 5.712, 6.047], [4.746, 2.038, 11.573], [6.946, 0.243, 6.984], [1.611, 5.52, 14.654], [11.496, 8.602, 23.108], [4.492, 2.105, 21.539], [9.741, 4.509, 23.535], [9.744, 0.694, 22.02], [11.49, 2.107, 21.536], [6.243, 0.694, 22.023], [6.267, 4.918, 18.294], [9.696, 6.203, 19.896], [4.492, 7.352, 21.523], [2.744, 9.746, 23.54], [4.547, 6.363, 17.746], [9.747, 9.751, 23.541], [11.494, 4.825, 21.72], [7.994, 8.603, 23.112], [7.992, 10.079, 21.731], [2.745, 5.94, 22.003], [7.948, 3.757, 17.866], [9.664, 0.935, 19.828], [6.24, 9.75, 23.546], [2.845, 6.163, 19.777], [11.499, 7.353, 21.52], [4.494, 3.358, 23.121], [7.993, 3.361, 23.116], [9.741, 2.065, 23.492], [4.443, 2.376, 19.349], [11.492, 3.359, 23.118], [11.495, 10.079, 21.724], [9.855, 10.434, 15.993], [6.307, 10.212, 18.135], [9.662, 4.928, 18.341], [6.245, 2.063, 23.496], [8.024, 8.99, 17.875], [7.985, 7.62, 19.416], [2.744, 0.694, 22.018], [11.472, 2.344, 19.454], [4.702, 8.955, 17.869], [2.743, 7.304, 23.479], [11.518, 7.55, 19.375], [2.744, 4.503, 23.536], [2.864, 5.074, 17.899], [7.987, 6.228, 17.883], [6.285, 8.745, 19.688], [7.994, 4.826, 21.715], [9.746, 7.31, 23.474], [7.989, 2.105, 21.536], [4.495, 4.823, 21.722], [4.502, 7.611, 19.429], [9.744, 5.943, 22.001], [4.869, 6.071, 12.023], [6.245, 4.507, 23.537], [11.45, 6.034, 18.018], [4.493, 8.601, 23.111], [2.732, 1.084, 19.876], [9.71, 10.069, 18.227], [2.739, 2.06, 23.493], [6.218, 6.195, 19.853], [11.311, 8.846, 17.717], [6.227, 3.485, 19.706], [7.996, 7.356, 21.522], [6.302, 10.016, 15.931], [9.716, 3.502, 19.768], [4.614, 3.826, 17.771], [0.762, 6.808, 15.108], [10.99, 3.511, 17.586], [6.247, 7.31, 23.474], [4.626, 1.064, 17.88], [7.972, 2.317, 19.389], [4.493, 10.078, 21.727], [2.621, 3.512, 19.216], [6.346, 0.963, 19.817], [6.244, 5.942, 22.002], [10.623, 2.007, 16.297], [0.982, 8.915, 15.322], [5.193, 6.248, 14.743], [2.735, 8.661, 19.558], [0.652, 4.595, 13.708], [8.344, 5.714, 14.491], [4.832, 8.331, 15.804], [11.389, 0.968, 17.935], [8.037, 0.659, 15.167], [8.054, 1.056, 17.675], [9.767, 8.689, 19.716], [1.429, 1.832, 15.002], [4.166, 2.432, 14.968], [2.802, 10.169, 17.998], [0.274, 2.438, 13.18], [0.863, 5.606, 11.484], [9.706, 6.798, 11.684], [9.138, 2.544, 15.119], [2.456, 4.871, 15.891]]}, "notes_on_the_results": {"known_limit": "Where our DFT code holds a lanthanide's 4f shell in the core, it uses pslibrary's PAW files with an added f projector. That projector was set by agreement with VASP, so a repeat in VASP isn't wholly independent. "}, "run_times": ["melt and quench of 2 cells with the learned potential PET-MAD, 64 runs (162 atoms): 1,912 to 5,877 s each on 4 vCPUs (AMD EPYC, Intel Xeon).", "r²SCAN relaxation in our DFT code, 126 runs (162 atoms): 134 to 1,678 s each on 16 vCPUs (AMD EPYC, Intel Xeon).", "HSE06 single point in our DFT code, 4 runs (162 atoms): 499 to 772 s each on 16 vCPUs (AMD EPYC)."]}